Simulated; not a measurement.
{"formula": "Na3Cd3OsO8", "space_group": "R-3m", "property": "magnetic ground state among collinear orders", "method": {"name": "r²SCAN", "program": "dft", "known_error": "On oxides and halides that come out as metals without a U in our tests, it told rightly whether a magnet has a net moment or is an antiferromagnet in 25 of 44, and gave moments to 32 of 38 that have no magnetic order. Its competing phases and elements may have used any of our builds. Put on one zero, their energies agreed within 0.13 meV per atom in nine of ten, but about one magnetic run in fifty ended in another state."}, "notes": ["The moments are spins alone, and a site's is that within a sphere whose radius is about 0.4 of its atom's shortest bond. That holds only a third to three quarters of a 4d or 5d ion's spin.", "The values with spin–orbit coupling rest on a further run, with no atom moved and the spins started along c. All the others leave it out.", "The polarisation is averaged over about 0.1 eV.", "Without a U, r²SCAN can turn an insulating oxide or halide with moments into a metal.", "The magnetic orders were compared without spin–orbit coupling, which is strong on Os, and can change which is lowest.", "r²SCAN can give a metal moments that are too large, or that the real one lacks, and can choose the wrong order."], "caution": "Some of these results are doubtful; see the notes after them.", "values": {"magnetic_order": "ferromagnetic", "kind_of_order_is_decided_in_this_method": true, "net_moment_μB_per_formula_unit": 1.0, "magnetisation_T": 0.057, "site_moments_μB": {"Os": 0.49}, "spin_polarisation_at_fermi_level_percent": 100, "whole_band_gap_of_the_insulating_spin_eV": 1.45, "with_spin_orbit": {"sizes_of_spin_moments_μB": {"Os": 0.44}, "net_spin_moment_μB_per_formula_unit": 0.93}, "without_it_on_the_same_k_points": {"sizes_of_spin_moments_μB": {"Os": 0.49}, "net_spin_moment_μB_per_formula_unit": 1.0}, "list_of_orders": [{"order": "parallel spins", "energy_meV_per_magnetic_atom": 0}, {"order": "spins opposed in all of the Os–Os pairs at 6.57 Å", "energy_meV_per_magnetic_atom": 11.2}, {"order": "spins opposed in 1/6 of the Os–Os pairs at 6.57 Å", "energy_meV_per_magnetic_atom": 13.0}, {"order": "spins opposed in 1/3 of the Os–Os pairs at 6.57 Å", "energy_meV_per_magnetic_atom": 40}]}, "structure": {"cell": {"a": 6.657, "c": 15.99}, "sites": [["Na", "9d", 0.5, 0, 0.5], ["Cd", "9e", 0.5, 0, 0], ["Os", "3a", 0, 0, 0], ["O", "6c", 0, 0, 0.2664], ["O", "18h", 0.1347, 0.8653, 0.0682]], "relaxed_in": "r²SCAN", "starting_structure": "a calculated one from the Alexandria database"}, "ground_state": {"method": "r²SCAN", "program": "dft", "energy_above_hull_meV_per_atom": 44}, "notes_on_the_results": {"notes": ["By their coarse meshes of k-points, the list's energies can be several meV off.", "This is the lowest state found from eight collinear starts. The list's distances and energies, per Os, are from rougher runs with fewer k-points, on the structure relaxed from parallel spins. With the full k-points, and relaxed only where that promised a gain, the best other state lies 9.4 meV per Os higher. The list leaves out further states, from +42 up.", "The Os ions lie on a symmetry axis and, by a rough count from the net moment, may have their d level partly filled. Uniform strains that split it led to no clearly lower state, but no run started from a Jahn–Teller distortion that alternates from ion to ion. So r²SCAN could have missed a gap that needs such a distortion, or an order of the orbitals or charges.", "The ground state's Fermi level lies about 0.3 eV above a gap of about 0.9 eV, with 1 electron between them for every 15 atoms. It is a half-metal, with its gap in the minority spin."]}}